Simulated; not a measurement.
{"formula": "CsPb2Br5", "space_group": "I4/mcm", "property": "orbital make-up of the electronic states", "method": {"name": "r²SCAN+rVV10, with Löwdin's projections of the states", "program": "our DFT code", "known_error": "In our tests on 61 crystals, our DFT code and VASP agreed within 0.05 eV on a centre and 1 point on a share nine times in ten, but another choice of orbitals often changes a share by 10 to 60% of itself, and typically moves a centre by 0.1 eV, or by 0.3 for an early metal's d and 0.7 for a metal's p."}, "notes": ["Our DFT code projects the states on free atoms' orbitals, made orthogonal by Löwdin's method, and our own script averages over energy, so counts and shares are approximate.", "A shell's centre is the mean energy of the middle 80% of its filled states, over all its element's atoms, and its marks are the means around their 10% and 90% points. Its count includes its share of the bonds, so a formally empty shell has one too.", "Energies are from the valence-band top, and states are counted down to −17 eV. A shell may have gaps between its marks, so its centre is a mean and needn't be a level. Weight in a distant band can pull a mark far out, and the centre too.", "The shares of the highest filled and the lowest empty state are means over any states that are degenerate with them. Those within 0.3 eV can differ, since a flatter band nearby can outweigh that state.", "The rest of the states lies in shells that aren't named, such as most elements' outer s, or in no orbital, as between the atoms. Most metals' empty p shells aren't projected on, so their neighbours' counts and shares take in part of that weight.", "The empty d shell of Cs isn't projected on, so the other atoms' shares take in part of that weight.", "These states are calculated without spin–orbit coupling, which would split Br 4p, Cs 5p and Pb 6p.", "The remaining notes are on the crystal's structure and ground state.", "Without spin–orbit coupling, the gap in r²SCAN+rVV10 of a halide of Tl or Pb is typically about 10% too narrow.", "With spin–orbit coupling a gap in r²SCAN+rVV10 is usually too narrow, so it needn't be nearer the real one than the gap without."], "values": {"filled_shells": {"Cs 5p": {"electrons_per_atom": 6.0, "centre_eV": -6.44, "lower_mark_eV": -6.5, "upper_mark_eV": -6.2}, "Pb 6s": {"electrons_per_atom": 2.0, "centre_eV": -6.32, "lower_mark_eV": -7.3, "upper_mark_eV": -0.8}, "Pb 6p": {"electrons_per_atom": 1.4, "centre_eV": null, "lower_mark_eV": null, "upper_mark_eV": -1.2}, "Br 4p": {"electrons_per_atom": 5.5, "centre_eV": -1.27, "lower_mark_eV": -2.9, "upper_mark_eV": -0.4}}, "shares_within_0.3_eV_of_the_valence_band_top_percent": {"Br 4p": 84, "Pb 6s": 12, "Pb 6p": 3, "the rest": 1}, "shares_within_0.3_eV_of_the_conduction_band_bottom_percent": {"Pb 6p": 86, "Br 4p": 8, "the rest": 6}, "shares_of_the_highest_filled_state_percent": {"Br 4p": 85, "Pb 6s": 13, "Pb 6p": 2, "the rest": 1}, "shares_of_the_lowest_empty_state_percent": {"Pb 6p": 94, "Br 4p": 3, "the rest": 4}}, "structure": {"cell": {"a": 8.452, "c": 14.983}, "sites": [["Cs", "4a", 0, 0, 0.25], ["Pb", "8h", 0.1653, 0.6653, 0], ["Br", "4c", 0, 0, 0], ["Br", "16l", 0.1527, 0.6527, 0.3691]], "relaxed_in": "r²SCAN+rVV10", "starting_structure": "a calculated one from the Materials Project"}, "ground_state": {"method": "r²SCAN+rVV10", "program": "our DFT code", "energy_above_hull_meV_per_atom": 0, "magnetic_order": "none"}, "notes_on_the_results": {"notes": ["Part of Pb 6p lies far down, among the s bands, which pull its lower mark down to −13.7 eV, and can pull its centre too, which comes out at −3.49 eV, so neither is given as a value.", "The highest energy at which Cs 5p holds most of the states is −6.32 eV, and the next band begins 3.15 eV above that."]}, "run_times": {"this_property": ["Our DFT code, r²SCAN+rVV10 single point with density of states (16 atoms, 4×4×4 k-mesh, 8×8×8 k-mesh for the density of states): 33 s on 16 vCPUs (AMD EPYC)."]}}